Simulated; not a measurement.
{"formula": "YPd3In2", "space_group": "Pnma", "property": "relaxed structure and formation energy", "method": {"name": "r²SCAN", "program": "dft", "known_error": "On alloys and other crystals with few anions or none in our tests, it missed measured formation enthalpies by 0.05 eV per atom and volumes by 1.5% on average. Its competing phases and elements may have used any of our builds. Put on one zero, their energies agreed within 0.13 meV per atom in nine of ten, but about one magnetic run in fifty ended in another state."}, "notes": ["A learned potential took the relaxation's first steps, and DFT finished it. No distortion of lower symmetry was looked for, except any that an order of spins or orbitals brings, so the crystal may be unstable against one.", "The hull is built from a list of measured and predicted phases of these elements, in the same method. Most of those were relaxed by a learned potential and then loosely by DFT, which in a few left the potential's cell as it was.", "In our tests the cohesive energies of 22 transition metals missed by 0.4 eV per atom on average, and a compound carries its elements' errors in proportion.", "The states at the Fermi level are averaged over about 0.1 eV.", "A label such as Pd1 counts that element's sites, in the structure's order.", "The formation energy is relative to hcp Y (ferromagnetic in r²SCAN, unlike the real metal; the moments lower that metal by about 40 meV per Y atom), fcc Pd (ferromagnetic in r²SCAN, unlike the real metal; the moments lower that metal by about 10 meV per Pd atom) and tetragonal In.", "Our list of phases has no other structure of this formula, so none was compared."], "values": {"formation_energy_eV_per_atom": -0.791, "energy_above_hull_meV_per_atom": 0, "cohesive_energy_eV_per_atom": 4.33, "band_gap_eV": 0.0, "states_at_fermi_level_per_eV_per_atom": 0.36, "unenhanced_sommerfeld_coefficient_mJ_per_K2_per_mol_of_atoms": 0.85, "density_g_per_cm3": 9.25, "volume_Å3_per_atom": 19.08, "magnetic_order": "none", "dimensions_of_bonding": 3, "is_polar": false, "nearest_neighbours_Å": {"Pd–In": 2.71, "Y–Pd": 2.89}, "neighbours": {"Y": "9 Pd at 2.89 to 3.34 Å and 7 In at 3.27 to 3.62 Å", "Pd1": "5 In at 2.72 to 2.99 Å, 2 Pd at 2.85 Å and 3 Y (1 at 3.10 and 2 at 3.34 Å)", "Pd2": "4 In (1 at 2.71, 2 at 2.80 and 1 at 3.12 Å), 4 Pd (1 at 2.81, 2 at 2.85 and 1 at 3.09 Å) and 3 Y (1 at 2.89 and 2 at 3.03 Å)", "Pd3": "4 In (2 at 2.72, 1 at 2.73 and 1 at 2.78 Å), 4 Pd (1 at 2.81, 1 at 3.09 and 2 at 3.10 Å) and 3 Y (1 at 3.01 and 2 at 3.10 Å)", "In1": "6 Pd (5 at 2.71 to 2.78 and 1 at 3.12 Å), 4 In (2 at 3.16 and 2 at 3.27 Å) and 3 Y (1 at 3.36 and 2 at 3.62 Å)", "In2": "7 Pd at 2.72 to 2.99 Å, 2 In at 3.27 Å and 3 Y (1 at 3.27 and 2 at 3.35 Å)"}, "lowest_mixture_of_other_formulas": [{"formula": "YPd2In", "space_group": "P6_3/mmc", "share_of_atoms": 0.667, "formation_energy_eV_per_atom": -0.876, "structure_is_by_analogy": true}, {"formula": "Pd13In9", "space_group": "P-3m1", "share_of_atoms": 0.175, "formation_energy_eV_per_atom": -0.588, "structure_is_by_analogy": true}, {"formula": "Pd2In3", "space_group": "P-3m1", "share_of_atoms": 0.159, "formation_energy_eV_per_atom": -0.556, "structure_is_from": "the Materials Project"}], "energy_above_that_mixture_meV_per_atom": -16}, "structure": {"cell": {"a": 10.356, "b": 4.573, "c": 9.672}, "sites": [["Y", "4c", 0.2244, 0.25, 0.0504], ["Pd", "4c", 0.1282, 0.25, 0.3542], ["Pd", "4c", 0.238, 0.25, 0.7519], ["Pd", "4c", 0.472, 0.25, 0.6041], ["In", "4c", 0.0112, 0.25, 0.6119], ["In", "4c", 0.3981, 0.25, 0.3333]], "relaxed_in": "r²SCAN", "before_relaxation": {"source": "a guess, made by putting other elements into another crystal's structure, and relaxing or resizing it with learned potentials", "space_group": "Pnma", "cell": {"a": 10.176, "b": 4.606, "c": 9.787}, "sites": [["Y", "4c", 0.225, 0.25, 0.0501], ["Pd", "4c", 0.1298, 0.25, 0.3569], ["Pd", "4c", 0.2398, 0.25, 0.7544], ["Pd", "4c", 0.4724, 0.25, 0.5974], ["In", "4c", 0.0107, 0.25, 0.6146], ["In", "4c", 0.402, 0.25, 0.3292]]}}, "notes_on_the_results": {"notes": ["The relaxed crystal is itself among the listed phases, one built by analogy with a form of CePd₃In₂.", "No lower state came from starting with parallel spins."]}, "run_times": {"relaxation_and_ground_state": ["The learned potential PET-MAD, first guess at the structure, which DFT may not use (24 atoms): 14 s on 4 vCPUs (AMD EPYC).", "r²SCAN single point, 2 runs (24 atoms): 46 s (24 k-points, spin-polarised) and 47 s (72 k-points, light settings) on 4 vCPUs (Intel Xeon).", "r²SCAN single point, 3 runs (24 atoms): from 16 s to 40 s (both of those: 72 k-points, spin-polarised, light settings) on 16 vCPUs (Intel Xeon), summing to 89 s.", "r²SCAN relaxation (24 atoms, 84 k-points, 5 steps): 47 s on 16 vCPUs (Intel Xeon).", "r²SCAN single point with band energies (24 atoms, 108 k-points, bands at 117 k-points): 58 s on 16 vCPUs (Intel Xeon).", "Together these used 59 vCPU-minutes."]}}